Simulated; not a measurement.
{"formula": "ScNi6Ge4", "space_group": "P-6m2", "property": "optical response and colour of a metal", "method": {"name": "r²SCAN", "program": "dft", "known_error": "In our tests on 21 metals, its reflectance near 633 nm missed the measured one by 4 percentage points in the median, but by 19 to 28 in copper, TiN and AuAl₂, and in an earlier test by 38 in VN."}, "notes": ["The spectrum is that of independent particles, without local fields or spin–orbit coupling. The free electrons' damping isn't calculated, but taken as 0.1 eV. The transitions between bands are smeared by 0.1 eV, and their lifetimes, which would smooth peaks and dips, are left out.", "A reflectance is a flat surface's at normal incidence, and the colour is that of its mirror reflection in daylight. They and ε are means over polarisations. The film is free-standing and has that mean ε, and the sunlight is AM1.5G. The sphere is far smaller than the wavelength, and a value for a range is a mean over photon energy.", "The lowest plasmon is taken as the first energy at which ε₁ rises through zero with an ε₂ under 2, or under 5 if that zero is sharp. The strongest peak of energy loss can lie far higher. Over 8 eV ε₁ often grazes zero, so the plasmon can be many eV wide, and another zero could have counted. Its energy hasn't been tested against measurement."], "structure": {"cell": {"a": 6.747, "c": 3.64}, "sites": [["Sc", "1a", 0, 0, 0], ["Ni", "3j", 0.5365, 0.4635, 0], ["Ni", "3k", 0.2035, 0.7965, 0.5], ["Ge", "1c", "1/3", "2/3", 0], ["Ge", "3k", 0.8125, 0.1875, 0.5]], "relaxed_in": "r²SCAN", "starting_structure": "a calculated one from the Open Quantum Materials Database"}, "values": {"unscreened_plasma_energy_of_free_electrons_eV": 2.9, "least_unscreened_plasma_energy_over_polarisations_eV": 2.77, "polarisation_of_plasmon_and_onset": "along c", "lowest_plasmon_eV": 18.2, "interband_onset_eV": null, "reflectance_percent": {"450 nm": 45, "550 nm": 50, "633 nm": 54, "650 nm": 54}, "permittivity_at_633_nm": {"ε1": 1.2, "ε2": 22}, "interband_ε2": {"0.5 eV": 60, "0.75 eV": 47, "1 eV": 27, "1.25 eV": 26, "1.5 eV": 23, "2 eV": 21, "3 eV": 15, "5 eV": 9.8}, "colour_CIELAB": {"L*": 76, "a*": 4, "b*": 6, "C*": 7}, "sunlight_absorbed_by_an_opaque_piece_percent": 46, "daylight_through_a_10_nm_film_percent": 27, "width_of_hyperbolic_range_eV": 0.0, "absorption_of_a_small_sphere_in_water_um2_per_um3": {"400 to 700 nm": 15, "700 to 1350 nm": 5.3}, "mean_interband_ε2_from_800_to_2500_nm": 35}, "ground_state": {"method": "r²SCAN", "program": "dft", "energy_above_hull_meV_per_atom": 0, "magnetic_order": "none"}, "notes_on_the_results": {"notes": ["The free electrons' plasma energy is 2.90 eV (2.8 across c and 3.1 along c). The plasmon is given for light polarised along c, where the crystal conducts best. That polarisation's ε₁ first rises through zero at 0.99 eV, but with an ε₂ of 26 that is too damped to count as a plasmon. The lowest zero that is sharp, or has little loss, is the plasmon at 18.20 eV.", "For light polarised along c, the ε₂ of the transitions between bands is already over 1 at 0.3 eV, the lowest energy that is looked at, so no onset is given. A clear window, in which it stays under 1 just above the plasmon, is looked for only where the plasmon lies under 5 eV.", "At 633 nm, by axis, ε is 2.7 + 23i across c and −1.9 + 19i along c.", "The absorption of a small sphere of it in water has no strong, clear peak between 0.5 and 5 eV, but rises to 47 μm² per μm³ by 5 eV. The sphere's plasmon needs ε₁ near −3.5 and a small ε₂.", "From 4.75 eV to 5.49 eV, ε₁ is negative for one polarisation and positive for another, and that is the widest of several such stretches. But to count as hyperbolic it has to be larger in size than ε₂ in both, and no such range is 0.05 eV wide. Within that stretch it comes nearest at 5.15 eV, where ε is −0.93 + 9.8i across c and 0.93 + 9.7i along c."]}, "run_times": {"this_property": ["r²SCAN single point with independent-particle optics (11 atoms, 588 k-points, 171 bands, k·p interpolation between the k-points): 2.2 min on 4 vCPUs (AMD EPYC)."]}}